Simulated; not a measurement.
{"case": "Hf in place of Ni at the interface of NiSi(100) on Si(111)", "method": "The results below are calculated by density functional theory, and not measured. Each follows the name of its functional. The learned potential PET-MAD relaxed 157 starting structures. From its lowest and undistorted sites, r²SCAN in our DFT code (PAW, 500 eV, Gaussian smearing of 0.1 eV) relaxed 21 to 0.02 eV/Å on a shifted 3×2 k-mesh, and gave the listed sites' values on 6×4. The slab has a dipole correction. Its two ends are held, at the distance that PET-MAD's relaxation or else the clean cell gave, unless r²SCAN's stress across it was over 0.3 GPa and so reset that. HSE06, also in our DFT code, ran on the whole cell at r²SCAN's structures. Its value is its difference from r²SCAN on 3×2, added to r²SCAN's. Taking that on 2×1 instead moves the energies and shifts that are given by up to 0.09 eV. For 3 of HSE06's sites our DFT code warned that a state with a gap or unpaired electrons might lie lower, which wasn't pursued. Band edges are the bulk crystal's in the same functional, placed in the cell by the potential at its atoms. For the lower density, only each region's lowest site, and any undistorted rival of a distorted one, were relaxed again by r²SCAN in a wider cell, with spin where they had it and values on 3×3. The meshes leave a change of under about 0.03 eV between the densities unresolved. A site has spin only where a moment is given. Nothing has spin–orbit coupling.", "check_against_measurements": "This method failed its check against measurements: r²SCAN missed 14 segregation and partition energies at silicides and germanides by 0.46 eV (root mean square), against 0.28 eV for guessing zero, though nearly all of those rest on one study each and about half weren't at equilibrium. Its shifts at the lowest site missed 22 measured changes in the effective barrier, mostly at unknown densities of dopant, by 0.26 eV, against 0.29 eV for guessing no change, and had the right sign for only 11 of the 15 that were 0.1 eV or more. No measurement tested the segregation energy from the semiconductor's interior, which site is lowest, the barriers themselves, or any value in HSE06 or at the lower density.", "numerical_checks": "In 24 cases at contacts, r²SCAN single points in VASP came within 0.08 eV of our DFT code's for one segregation energy each and any shift, and a finer k-mesh moved those by up to 0.04 eV. A longer search found no lower site for that energy but for a form of Se in Si that only a dense sheet can take. A slab thinner by a fifth moved four dopants' energies at one contact by up to 0.07 eV from the semiconductor's interior and 0.13 eV from the metal's.", "limits": "This is one ordered interface at 0 K, with one dopant atom in each cell. It has no steps, dislocations, vacancies, clusters or second phases, which can dominate a real sample, and nothing tests whether so much of the dopant would dissolve.", "interface": "Calculated figures here are r²SCAN's, unless another method is named. NiSi (MnP type, space group Pnma, with a = 5.11, b = 3.35 and c = 5.57 Å before straining) is laid with its (100) face on Si(111), and its [0 0 1] direction along the semiconductor's [1 −1 0]. The semiconductor has r²SCAN's own lattice, and the contact is strained to fit it, by +3.7% along that direction and −0.4% across it. That leaves it under a mean tension of 3.4 GPa, which a relaxed film lacks. That stress lowers a dopant's energy inside the contact by about 0.11 eV for each 5 Å³ that it adds, and does the opposite for one that shrinks the crystal. This orientation was picked because it fits a small cell, and needn't be the one in which a real film grows. The Si ends in a plane of 4 Si (a whole one has 6). The next plane has 6 Ni, and the one over it 4 Si. The bonds from the semiconductor to the contact, up to 1.2 times the sum of the covalent radii, are 22 Si–Ni of 2.15 to 2.81 Å and 8 Si–Si of 2.48 to 2.66 Å. The slab has 29 Å of the semiconductor under 15 Å of the contact. The contact's far face is held on the strained crystal's sites, and is bare. Hydrogen closes every bond of the semiconductor's far face. The learned potential PET-MAD searched over where each crystal ends and how the two lie, with single atoms of Ni and Si added or removed, and r²SCAN relaxed 10 of its lowest structures. The lowest of those was taken. Short anneals with that potential then found no lower arrangement of the same atoms. The search may have missed a lower structure, and kept only abrupt ones, so any mixing or further reaction of the two crystals is left out. The structure wasn't compared with a measured one.", "definitions": "The segregation energy is that of the cell with Hf on the lowest site found at the interface, less that with it on the lowest found in one side's interior, both in place of Ni. It is negative where the dopant prefers the interface, which reaches from about 2.2 Å under the boundary to 3.5 Å over it. The boundary is the height at which Si, below, meets NiSi. The energies in sites count from that lowest site at the interface. Every cell is neutral and has one dopant, so in an interior too the dopants form a sheet. Its carriers can pass to the other side, 1 to 2 nm away, so that reference isn't a bulk crystal's at a set Fermi level. The shift is the doped cell's barrier for electrons less the clean cell's, from the electrostatic potential at the deep atoms of each side, so that it includes any band bending in the first 1 to 2 nm. The barrier for holes changes by as much the other way. A barrier lies between the Fermi level and a band edge of bulk Si, and is negative where the Fermi level is in that band. Hf was also tried in place of Si or as an interstitial, with DFT only where the potential put that near the lowest. Sites that replace different atoms are compared at the chemical potentials that the crystals Si and NiSi set.", "warnings": ["In r²SCAN the fit leaves NiSi under a mean tension of 3.4 GPa, which can move a misfitting dopant's energy there by tenths of an eV from a relaxed film's.", "Some of these results are doubtful; see the notes after them."], "dopant_density_in_1e14_per_cm2": 1.3, "segregation_energy_eV": {"from the interior of NiSi": {"r2SCAN": -1.06, "HSE06": -1.13}}, "electron_barrier_shift_eV": {"r2SCAN": 0.08, "HSE06": 0.08}, "lowest_site_at_the_interface": {"relaxed_in": "r2SCAN", "place": "the fourth atomic layer of NiSi", "sort": "in place of Ni", "height_over_the_boundary_A": 2.6, "neighbours": "8 Si at 2.59 to 3.39 Å and 6 Ni at 2.67 to 3.41 Å", "replaces_atom": 117, "moved_off_that_site_A": 0.6, "largest_move_of_another_atom_A": 1.0}, "barriers_eV": {"r2SCAN": {"clean": {"for electrons": 0.28, "for holes": 0.49}, "doped": {"for electrons": 0.36, "for holes": 0.41}}, "HSE06": {"clean": {"for electrons": 0.46, "for holes": 0.69}, "doped": {"for electrons": 0.54, "for holes": 0.61}}}, "at_a_lower_density_in_r2SCAN": {"dopant_density_in_1e14_per_cm2": 0.65, "segregation_energy_eV": {"from the interior of NiSi": -0.99}, "electron_barrier_shift_eV": 0.03, "neighbours_at_the_interface": "7 Si at 2.59 to 3.13 Å and 6 Ni at 2.67 to 3.35 Å"}, "over_all_sorts_of_site_in_r2SCAN": {"lowest_sort": {"at the interface": "in place of Si", "inside Si": "as an interstitial", "inside NiSi": "in place of Si"}, "segregation_energy_eV": {"from the interior of Si": -3.21, "from the interior of NiSi": -1.24}, "electron_barrier_shift_eV": 0.07}, "sites": [{"relaxed_in": "r2SCAN", "place": "the interior of Si", "sort": "in place of Si", "height_over_the_boundary_A": -15.9, "neighbours": "4 Si at 2.58 to 2.59 Å", "replaces_atom": 51, "counts_as_the_interface": false, "energy_eV": {"r2SCAN": 2.63}}, {"relaxed_in": "r2SCAN", "place": "the interior of Si", "sort": "as an interstitial", "height_over_the_boundary_A": -14.3, "neighbours": "10 Si at 2.50 to 2.83 Å", "counts_as_the_interface": false, "energy_eV": {"r2SCAN": 2.61}, "raises_the_upper_ends_levels_against_the_lowers_by_eV": {"r2SCAN": 0.19}}, {"relaxed_in": "r2SCAN", "place": "the first atomic layer of NiSi", "sort": "in place of Ni", "height_over_the_boundary_A": 0.5, "neighbours": "8 Si at 2.53 to 2.89 Å and 3 Ni at 2.67 to 2.76 Å", "replaces_atom": 114, "counts_as_the_interface": true, "energy_eV": {"r2SCAN": 0.37}, "electron_barrier_shift_eV": {"r2SCAN": 0.06}}, {"relaxed_in": "r2SCAN", "place": "the second atomic layer of NiSi", "sort": "in place of Si", "height_over_the_boundary_A": 1.3, "neighbours": "6 Ni at 2.47 to 2.91 Å and 6 Si at 2.71 to 3.09 Å", "replaces_atom": 118, "moved_off_that_site_A": 0.7, "counts_as_the_interface": true, "energy_eV": {"r2SCAN": -0.6, "HSE06": -0.54}, "electron_barrier_shift_eV": {"r2SCAN": 0.07, "HSE06": 0.06}}, {"relaxed_in": "r2SCAN", "place": "the fourth atomic layer of NiSi", "sort": "in place of Ni", "height_over_the_boundary_A": 2.6, "neighbours": "8 Si at 2.54 to 3.22 Å and 6 Ni at 2.75 to 3.40 Å", "replaces_atom": 115, "moved_off_that_site_A": 0.5, "counts_as_the_interface": true, "energy_eV": {"r2SCAN": 0.22}, "electron_barrier_shift_eV": {"r2SCAN": 0.01}}, {"relaxed_in": "r2SCAN", "place": "the fourth atomic layer of NiSi", "sort": "in place of Ni", "height_over_the_boundary_A": 2.6, "neighbours": "8 Si at 2.59 to 3.39 Å and 6 Ni at 2.67 to 3.41 Å", "replaces_atom": 117, "moved_off_that_site_A": 0.6, "largest_move_of_another_atom_A": 1.0, "counts_as_the_interface": true, "energy_eV": {"r2SCAN": 0.0, "HSE06": 0.0}, "electron_barrier_shift_eV": {"r2SCAN": 0.08, "HSE06": 0.08}}, {"relaxed_in": "r2SCAN", "place": "the fourth atomic layer of NiSi", "sort": "in place of Ni", "height_over_the_boundary_A": 2.7, "neighbours": "6 Si at 2.56 to 2.67 Å and 6 Ni at 2.64 to 3.29 Å", "replaces_atom": 125, "counts_as_the_interface": true, "energy_eV": {"r2SCAN": 0.3}, "electron_barrier_shift_eV": {"r2SCAN": 0.03}}, {"relaxed_in": "r2SCAN", "place": "the interior of NiSi", "sort": "in place of Ni", "height_over_the_boundary_A": 7.9, "neighbours": "6 Si at 2.52 to 2.65 Å and 6 Ni at 2.63 to 3.27 Å", "replaces_atom": 179, "counts_as_the_interface": false, "energy_eV": {"r2SCAN": 1.06, "HSE06": 1.13}}, {"relaxed_in": "r2SCAN", "place": "the interior of NiSi", "sort": "in place of Si", "height_over_the_boundary_A": 8.9, "neighbours": "7 Ni at 2.45 to 3.19 Å and 6 Si at 2.80 to 3.18 Å", "replaces_atom": 169, "counts_as_the_interface": false, "energy_eV": {"r2SCAN": 0.78}}, {"relaxed_in": "r2SCAN", "place": "the interior of NiSi", "sort": "in place of Si", "height_over_the_boundary_A": 9.8, "neighbours": "7 Ni at 2.44 to 3.16 Å and 6 Si at 2.79 to 3.16 Å", "replaces_atom": 168, "counts_as_the_interface": false, "energy_eV": {"r2SCAN": 0.64}}], "change_in_an_electrons_potential_energy": {"about": "In r²SCAN, with the dopant on that lowest site: the median over the other atoms in slices of 4 Å, against the deep atoms of Si.", "height_over_the_boundary_A": [-29, -26, -23, -19, -14, -10, -6, -2, 2, 6, 10, 14], "eV": [0.0, 0.0, 0.0, 0.0, 0.0, 0.0, -0.01, -0.03, -0.07, -0.08, -0.08, -0.08]}, "structures": {"about": "Cartesian positions in Å, both relaxed in r²SCAN. The doped one has the lowest site at the interface, and began from PET-MAD's relaxed structure. Atoms count from 1.", "cell": [[0.0, 6.6678, 0.0], [-11.5489, 0.0, 0.0], [0.0, 0.0, 59.4635]], "boundary_z": 37.25, "held_atoms": [1, 2, 8, 9, 15, 16, 22, 23, 29, 30, 36, 37, 43, 44, 45, 46, 47, 48, 172, 176, 177, 178, 188, 192, 193, 194, 204, 208, 209, 210, 220, 224, 225, 226], "clean": ["Si -1.926 3.336 7.995", "Si -0.001 4.447 8.755", "Si 0.000 4.446 11.110", "Si -9.624 5.557 11.896", "Si -9.624 5.556 14.252", "Si -7.699 -0.001 15.038", "Si -7.698 -0.002 17.395", "Si -3.851 0.001 7.995", "Si -1.926 1.113 8.755", "Si -1.925 1.112 11.109", "Si 0.000 2.223 11.896", "Si 0.001 2.222 14.252", "Si -9.623 3.333 15.038", "Si -9.623 3.333 17.395", "Si -9.625 3.336 7.995", "Si -7.700 4.447 8.755", "Si -7.699 4.446 11.110", "Si -5.774 5.557 11.896", "Si -5.774 5.556 14.252", "Si -3.849 -0.001 15.038", "Si -3.848 -0.001 17.395", "Si -0.001 0.001 7.995", "Si -9.625 1.113 8.754", "Si -9.624 1.112 11.109", "Si -7.699 2.223 11.896", "Si -7.699 2.222 14.253", "Si -5.774 3.333 15.038", "Si -5.773 3.333 17.395", "Si -5.776 3.336 7.995", "Si -3.851 4.446 8.755", "Si -3.850 4.446 11.110", "Si -1.925 5.557 11.896", "Si -1.924 5.556 14.253", "Si 0.001 -0.001 15.039", "Si 0.001 -0.001 17.396", "Si -7.700 0.001 7.995", "Si -5.776 1.113 8.754", "Si -5.775 1.112 11.109", "Si -3.850 2.223 11.896", "Si -3.849 2.222 14.252", "Si -1.924 3.333 15.038", "Si -1.923 3.332 17.395", "H -1.925 3.336 6.500", "H -3.851 0.001 6.500", "H -9.625 3.336 6.500", "H -0.001 0.001 6.500", "H -5.775 3.336 6.500", "H -7.700 0.001 6.500", "Si -5.773 1.109 18.181", "Si -5.772 1.109 20.538", "Si -3.848 2.220 21.323", "Si -3.848 2.220 23.680", "Si -1.922 3.327 24.465", "Si -1.921 3.324 26.821", "Si 0.000 4.438 27.602", "Si -0.004 4.434 29.955", "Si -9.640 5.555 30.729", "Si -7.698 4.443 18.182", "Si -7.697 4.443 20.540", "Si -5.771 5.554 21.324", "Si -5.770 5.553 23.682", "Si -3.845 -0.002 24.468", "Si -3.843 -0.001 26.825", "Si -1.919 1.106 27.626", "Si -1.918 1.105 29.992", "Si -11.525 2.216 30.754", "Si -1.923 1.110 18.182", "Si -1.922 1.109 20.540", "Si 0.003 2.220 21.324", "Si 0.005 2.219 23.682", "Si -9.619 3.332 24.468", "Si -9.617 3.333 26.825", "Si -7.693 4.440 27.626", "Si -7.692 4.438 29.992", "Si -5.751 5.550 30.754", "Si -3.848 4.444 18.181", "Si -3.847 4.443 20.538", "Si -1.922 5.553 21.325", "Si -1.921 5.552 23.683", "Si 0.003 -0.003 24.470", "Si 0.004 -0.003 26.828", "Si -9.615 1.109 27.602", "Si -9.611 1.109 29.956", "Si -7.690 2.209 30.774", "Si -9.622 1.110 18.181", "Si -9.621 1.109 20.538", "Si -7.697 2.220 21.325", "Si -7.696 2.219 23.683", "Si -5.772 3.331 24.470", "Si -5.771 3.331 26.828", "Si -3.840 4.443 27.602", "Si -3.836 4.443 29.956", "Si -1.916 5.542 30.774", "Si 0.001 4.443 18.181", "Si 0.002 4.443 20.538", "Si -9.623 5.554 21.323", "Si -9.622 5.554 23.680", "Si -7.696 6.661 24.465", "Si -7.695 6.658 26.821", "Si -5.774 1.105 27.602", "Si -5.779 1.100 29.955", "Si -3.865 2.221 30.729", "Si -5.723 5.563 33.114", "Si -3.809 0.041 33.926", "Si -3.752 0.102 36.298", "Si -1.905 5.570 33.146", "Si -11.536 0.029 33.949", "Si -0.270 6.629 36.321", "Si -9.557 1.092 36.722", "Si -3.871 2.226 33.078", "Si -1.921 3.293 33.814", "Si -2.035 2.797 36.078", "Si -0.111 4.288 36.748", "Ni -4.299 2.377 37.747", "Ni -4.572 5.535 40.180", "Ni -4.883 6.060 42.744", "Ni -4.939 2.685 40.264", "Si -5.640 4.165 38.643", "Si -2.778 2.322 39.476", "Si -3.789 4.122 41.840", "Si -6.638 5.790 41.185", "Ni -4.554 2.147 42.814", "Ni -7.732 4.339 37.552", "Ni -7.701 0.414 38.001", "Ni -7.431 3.785 40.186", "Ni -7.772 4.379 42.744", "Ni -7.734 1.077 40.351", "Si -8.592 2.424 38.637", "Si -5.672 0.736 39.204", "Si -6.658 2.459 41.898", "Si -9.557 4.107 41.176", "Ni -7.460 0.475 42.821", "Si -11.497 2.229 33.114", "Si -9.583 3.375 33.926", "Si -9.526 3.436 36.298", "Si -7.679 2.236 33.146", "Si -5.762 3.363 33.949", "Si -6.045 3.295 36.321", "Si -3.783 4.426 36.722", "Si -9.645 5.560 33.078", "Si -7.696 6.626 33.814", "Si -7.810 6.131 36.078", "Si -5.885 0.954 36.748", "Ni -10.074 5.711 37.747", "Ni -10.347 2.201 40.180", "Ni -10.658 2.727 42.744", "Ni -10.714 6.019 40.264", "Si -11.414 0.832 38.643", "Si -8.553 5.656 39.475", "Si -9.564 0.789 41.840", "Si -0.864 2.457 41.185", "Ni -10.329 5.480 42.814", "Ni -1.957 1.005 37.552", "Ni -1.926 3.748 38.001", "Ni -1.656 0.451 40.186", "Ni -1.997 1.046 42.744", "Ni -1.960 4.411 40.351", "Si -2.818 5.757 38.637", "Si -11.446 4.070 39.204", "Si -0.883 5.793 41.898", "Si -3.782 0.774 41.176", "Ni -1.685 3.809 42.821", "Ni -7.444 3.816 45.297", "Ni -7.772 4.391 47.810", "Ni -7.776 1.056 45.346", "Si -8.560 2.419 43.704", "Si -5.678 0.750 44.392", "Si -6.656 2.450 46.931", "Si -9.545 4.122 46.233", "Ni -7.448 0.480 47.877", "Ni -7.434 3.799 50.319", "Ni -7.769 4.382 52.898", "Ni -7.778 1.063 50.393", "Si -8.561 2.415 48.752", "Si -5.670 0.744 49.481", "Si -6.653 2.451 52.013", "Si -9.540 4.118 51.316", "Ni -7.439 0.478 52.964", "Ni -4.559 5.482 45.276", "Ni -4.886 6.061 47.808", "Ni -4.886 2.722 45.352", "Si -5.673 4.082 43.699", "Si -2.786 2.410 44.392", "Si -3.771 4.124 46.928", "Si -6.659 5.791 46.233", "Ni -4.556 2.151 47.876", "Ni -4.547 5.467 50.323", "Ni -4.881 6.049 52.898", "Ni -4.890 2.730 50.392", "Si -5.669 4.084 48.750", "Si -2.783 2.410 49.483", "Si -3.766 4.118 52.013", "Si -6.653 5.785 51.316", "Ni -4.552 2.145 52.964", "Ni -10.333 2.148 45.276", "Ni -10.661 2.727 47.808", "Ni -10.661 6.056 45.352", "Si -11.448 0.748 43.699", "Si -8.561 5.744 44.392", "Si -9.546 0.790 46.928", "Si -0.884 2.457 46.233", "Ni -10.331 5.485 47.876", "Ni -10.322 2.133 50.323", "Ni -10.656 2.715 52.898", "Ni -10.665 6.064 50.392", "Si -11.443 0.750 48.750", "Si -8.557 5.744 49.483", "Si -9.540 0.784 52.013", "Si -0.879 2.451 51.316", "Ni -10.326 5.479 52.964", "Ni -1.670 0.482 45.297", "Ni -1.997 1.058 47.810", "Ni -2.001 4.390 45.346", "Si -2.786 5.753 43.704", "Si -11.452 4.084 44.392", "Si -0.882 5.784 46.931", "Si -3.770 0.788 46.233", "Ni -1.674 3.814 47.878", "Ni -1.659 0.465 50.319", "Ni -1.994 1.048 52.898", "Ni -2.004 4.397 50.393", "Si -2.786 5.749 48.752", "Si -11.445 4.078 49.481", "Si -0.879 5.785 52.013", "Si -3.766 0.784 51.316", "Ni -1.665 3.812 52.964"], "doped": ["Si -1.926 3.336 7.902", "Si -0.001 4.447 8.663", "Si -0.012 4.424 11.017", "Si -9.638 5.533 11.803", "Si -9.647 5.515 14.159", "Si -7.723 -0.045 14.945", "Si -7.732 -0.063 17.302", "Si -3.851 0.001 7.903", "Si -1.926 1.113 8.662", "Si -1.937 1.091 11.016", "Si -0.013 2.199 11.803", "Si -0.022 2.181 14.160", "Si -9.648 3.289 14.945", "Si -9.657 3.271 17.302", "Si -9.625 3.336 7.902", "Si -7.700 4.447 8.663", "Si -7.711 4.424 11.017", "Si -5.788 5.533 11.803", "Si -5.797 5.515 14.159", "Si -3.873 -0.045 14.945", "Si -3.882 -0.063 17.302", "Si -0.001 0.001 7.903", "Si -9.625 1.113 8.662", "Si -9.636 1.091 11.016", "Si -7.713 2.199 11.803", "Si -7.722 2.181 14.159", "Si -5.798 3.289 14.945", "Si -5.807 3.271 17.302", "Si -5.775 3.336 7.902", "Si -3.851 4.446 8.663", "Si -3.862 4.424 11.017", "Si -1.938 5.533 11.803", "Si -1.947 5.515 14.160", "Si -0.024 -0.045 14.945", "Si -0.033 -0.063 17.302", "Si -7.700 0.001 7.903", "Si -5.776 1.113 8.662", "Si -5.787 1.091 11.016", "Si -3.863 2.199 11.803", "Si -3.872 2.181 14.160", "Si -1.949 3.289 14.945", "Si -1.958 3.270 17.302", "H -1.925 3.336 6.407", "H -3.851 0.001 6.408", "H -9.625 3.336 6.407", "H -0.001 0.001 6.408", "H -5.775 3.336 6.408", "H -7.700 0.001 6.408", "Si -5.809 1.045 18.087", "Si -5.818 1.027 20.444", "Si -3.894 2.134 21.230", "Si -3.904 2.115 23.587", "Si -1.979 3.220 24.371", "Si -1.987 3.197 26.727", "Si -0.071 4.310 27.512", "Si -0.084 4.287 29.868", "Si -9.717 5.407 30.628", "Si -7.733 4.379 18.088", "Si -7.742 4.361 20.446", "Si -5.818 5.470 21.230", "Si -5.826 5.453 23.588", "Si -3.902 -0.109 24.377", "Si -3.909 -0.128 26.736", "Si -1.988 0.977 27.536", "Si -1.998 0.955 29.904", "Si -11.616 2.070 30.677", "Si -1.959 1.045 18.088", "Si -1.968 1.026 20.446", "Si -0.043 2.135 21.230", "Si -0.051 2.115 23.587", "Si -9.678 3.227 24.373", "Si -9.686 3.211 26.730", "Si -7.762 4.319 27.522", "Si -7.767 4.303 29.882", "Si -5.820 5.415 30.631", "Si -3.884 4.379 18.088", "Si -3.893 4.360 20.445", "Si -1.970 5.468 21.231", "Si -1.979 5.447 23.588", "Si -0.058 -0.110 24.374", "Si -0.068 -0.130 26.731", "Si -9.693 0.983 27.504", "Si -9.705 0.966 29.857", "Si -7.784 2.067 30.646", "Si -9.658 1.045 18.087", "Si -9.666 1.027 20.444", "Si -7.743 2.136 21.231", "Si -7.752 2.118 23.589", "Si -5.827 3.229 24.373", "Si -5.834 3.213 26.730", "Si -3.903 4.312 27.516", "Si -3.904 4.288 29.874", "Si -1.991 5.394 30.701", "Si -0.034 4.379 18.087", "Si -0.043 4.360 20.444", "Si -9.669 5.470 21.229", "Si -9.679 5.452 23.586", "Si -7.755 6.559 24.370", "Si -7.765 6.541 26.726", "Si -5.841 0.985 27.501", "Si -5.855 0.967 29.851", "Si -3.940 2.062 30.661", "Si -5.795 5.398 32.977", "Si -3.893 -0.165 33.886", "Si -3.812 -0.046 36.280", "Si -1.980 5.397 33.081", "Si -11.600 -0.143 33.870", "Si -0.268 6.465 36.246", "Si -9.528 0.930 36.706", "Si -3.966 2.039 33.020", "Si -2.030 3.125 33.777", "Si -2.137 2.612 36.052", "Si -0.244 4.136 36.770", "Ni -4.090 2.028 37.429", "Ni -4.453 5.704 40.254", "Ni -4.852 6.155 42.760", "Hf -4.934 3.106 39.866", "Si -6.113 5.093 38.574", "Si -2.595 2.125 39.357", "Si -3.706 4.291 41.967", "Si -6.582 5.757 41.188", "Ni -4.572 2.288 42.767", "Ni -7.937 4.267 37.395", "Ni -7.567 0.223 37.943", "Ni -7.504 3.833 40.138", "Ni -7.800 4.396 42.739", "Ni -7.645 1.085 40.293", "Si -8.557 2.321 38.572", "Si -5.532 0.725 39.055", "Si -6.718 2.484 41.902", "Si -9.592 4.108 41.143", "Ni -7.452 0.465 42.796", "Si -11.604 2.066 33.045", "Si -9.685 3.208 33.836", "Si -9.664 3.270 36.211", "Si -7.788 2.082 33.001", "Si -5.883 3.198 33.789", "Si -6.193 3.282 36.125", "Si -4.293 4.354 37.100", "Si -9.723 5.393 32.977", "Si -7.763 6.476 33.658", "Si -7.798 6.055 35.923", "Si -5.965 0.973 36.485", "Ni -10.171 5.581 37.737", "Ni -10.328 2.167 40.151", "Ni -10.637 2.719 42.732", "Ni -10.753 6.000 40.276", "Si -11.349 0.772 38.590", "Si -8.649 5.694 39.475", "Si -9.520 0.770 41.781", "Si -0.834 2.432 41.177", "Ni -10.316 5.482 42.811", "Ni -1.853 0.865 37.487", "Ni -2.195 3.727 37.922", "Ni -1.550 0.363 40.211", "Ni -1.971 1.072 42.759", "Ni -2.018 4.328 40.322", "Si -2.754 5.781 38.670", "Si -11.510 4.027 39.197", "Si -0.876 5.757 41.920", "Si -3.726 0.944 41.150", "Ni -1.627 3.801 42.836", "Ni -7.439 3.836 45.294", "Ni -7.765 4.406 47.810", "Ni -7.768 1.073 45.348", "Si -8.544 2.413 43.689", "Si -5.669 0.823 44.378", "Si -6.642 2.465 46.923", "Si -9.533 4.134 46.237", "Ni -7.442 0.493 47.878", "Ni -7.430 3.804 50.319", "Ni -7.768 4.382 52.898", "Ni -7.776 1.069 50.393", "Si -8.551 2.426 48.753", "Si -5.667 0.754 49.483", "Si -6.653 2.451 52.013", "Si -9.540 4.118 51.316", "Ni -7.439 0.478 52.964", "Ni -4.546 5.525 45.283", "Ni -4.881 6.080 47.812", "Ni -4.876 2.774 45.323", "Si -5.692 4.169 43.694", "Si -2.780 2.436 44.394", "Si -3.765 4.145 46.923", "Si -6.645 5.815 46.230", "Ni -4.551 2.168 47.881", "Ni -4.547 5.472 50.323", "Ni -4.881 6.049 52.898", "Ni -4.889 2.738 50.397", "Si -5.662 4.094 48.748", "Si -2.780 2.421 49.484", "Si -3.766 4.118 52.013", "Si -6.653 5.785 51.316", "Ni -4.552 2.145 52.964", "Ni -10.313 2.152 45.272", "Ni -10.648 2.738 47.812", "Ni -10.650 6.065 45.353", "Si -11.422 0.754 43.701", "Si -8.555 5.762 44.393", "Si -9.540 0.798 46.933", "Si -0.868 2.473 46.238", "Ni -10.321 5.493 47.881", "Ni -10.318 2.137 50.326", "Ni -10.656 2.715 52.898", "Ni -10.661 6.071 50.396", "Si -11.437 0.761 48.754", "Si -8.552 5.751 49.485", "Si -9.540 0.784 52.013", "Si -0.879 2.451 51.316", "Ni -10.326 5.479 52.964", "Ni -1.656 0.507 45.300", "Ni -1.991 1.073 47.812", "Ni -1.978 4.407 45.362", "Si -2.755 5.789 43.731", "Si -11.423 4.080 44.402", "Si -0.873 5.803 46.939", "Si -3.768 0.822 46.236", "Ni -1.664 3.829 47.881", "Ni -1.656 0.472 50.322", "Ni -1.994 1.048 52.898", "Ni -2.000 4.405 50.392", "Si -2.781 5.761 48.751", "Si -11.440 4.085 49.484", "Si -0.879 5.785 52.013", "Si -3.766 0.784 51.316", "Ni -1.665 3.812 52.964"]}, "notes_on_the_results": {"warnings": ["At the interface r²SCAN puts Hf 0.60 eV lower in place of Si, so the main values aren't those of its lowest site.", "Inside NiSi, r²SCAN puts Hf 0.42 eV lower in place of Si, so the main value from there isn't counted from its lowest site."]}, "run_times": ["r²SCAN relaxation in our DFT code, 27 runs (226 to 227 atoms): 295 to 1,063 s each on 16 vCPUs (AMD EPYC).", "search of the dopant's sites with the learned potential PET-MAD (226 atoms): 861 s on 16 vCPUs (AMD EPYC).", "r²SCAN single point in our DFT code, 22 runs (2 to 227 atoms): 3 to 813 s each on 16 vCPUs (AMD EPYC).", "run in our DFT code that needed a larger machine (227 atoms): 617 s on 16 vCPUs (AMD EPYC).", "r²SCAN single point in our DFT code, 5 runs (227 to 452 atoms): 353 to 771 s each on 32 vCPUs (AMD EPYC).", "r²SCAN relaxation in our DFT code, 5 runs (227 to 452 atoms): 529 to 994 s each on 32 vCPUs (AMD EPYC).", "run in our DFT code that needed a larger machine (227 atoms): 580 s on 60 vCPUs (AMD EPYC).", "r²SCAN single point in our DFT code (227 atoms): 948 s on 60 vCPUs (Intel Xeon).", "HSE06 single point in our DFT code, 4 runs (226 atoms): 446 to 517 s each on 32 vCPUs (AMD EPYC).", "HSE06 single point in our DFT code, 5 runs (2 to 226 atoms): 7 to 419 s each on 16 vCPUs (AMD EPYC).", "HSE06 single point in our DFT code (8 atoms): 54 s on 16 vCPUs (AMD EPYC).", "r²SCAN band edges of a bulk crystal in our DFT code, 2 runs (2 atoms): 5 s each on 16 vCPUs (AMD EPYC).", "HSE06 band edges of a bulk crystal in our DFT code (2 atoms): 7 s on 16 vCPUs (AMD EPYC)."]}